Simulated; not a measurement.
{"property": "migration barrier of a dopant or an impurity", "host": "Ru", "host_structure": "hcp", "guest": "Ta", "defect": "Ta on a site of Ru, paired with a vacancy of Ru", "definition": "The highest point of the lowest path that was found on which the guest can travel without end in at least one direction, counted from the defect's lowest form (a form is a relaxed local minimum). As for diffusion in equilibrium, the path needn't pass through that form, though a guest that starts there has to get out of it first. Only paths on which the vacancy stays within 3.8 Å of the guest's site count, so the path has any way that the vacancy needs round the guest as well as their exchange. It leaves out the energy to form the vacancy.", "method": "Plane-wave PAW DFT in our DFT code, on the host's r²SCAN lattice, with the supercell fixed and all atoms free. Forms were relaxed from many starts and joined by climbing-image elastic bands, in r²SCAN at 420 eV, in 96 sites with 2×2×2 k-points. In all it took 8 relaxations and 14 bands in r²SCAN. r²SCAN's barrier is from single points on the deciding structures, at 520 eV with 4×4×4 k-points. It has no spin polarisation. There is no zero-point, thermal, spin–orbit or added dispersion term.", "known_errors": "r²SCAN missed 10 measured activation energies of solutes in Cu and Al by 0.23 eV on average (at worst 0.56 too low). No other host was checked. The search can miss a lower form or path. A second one, with other random starts and twice the effort, moved 3 of 97 barriers by over 0.1 eV. VASP, on the same structures, came within 0.02 eV of 18 r²SCAN barriers of closed-shell defects in hosts with a gap, on average, and 0.11 at worst.", "migration_barrier_eV": {"r2SCAN": 2.4}, "r2SCAN_barrier_is_for_travel": "in all three dimensions, to within about 0.05 eV", "highest_hop_in_which_the_guest_moves": {"top_over_the_lowest_form_eV": {"r2SCAN": 1.17}, "top_over_its_own_lower_end_in_r2SCAN_as_relaxed_eV": 1.23}, "diffusion_by_thermal_vacancies": {"about": "The activation energy is the formation energy, less the binding (positive if they attract), plus the migration barrier, all in r²SCAN.", "r2SCAN_vacancy_formation_eV": 2.89, "r2SCAN_binding_of_the_lowest_pair_eV": 0.15, "r2SCAN_activation_energy_eV": 5.13}, "directions": {"about": "These are r²SCAN's as relaxed, and those by extent count from form A. Directions and planes are in the conventional cell, and stand for their equivalents, which together may span more dimensions than one path does. All but the lowest had a lighter search, and so are upper bounds.", "r2SCAN_barriers_by_extent_of_travel_eV": {"within the (0 0 1) plane": 2.34, "in all three dimensions": 2.35}}, "path": {"about": "Structures and energies here are r²SCAN's as relaxed, before the final single points, and energies count from form A. A letter stands for all of a form's copies by symmetry, and a hop may be taken either way. Up to five of the lowest forms are listed, with those on the path. Other atoms than those named may lie well off their sites.", "forms": {"A": {"r2SCAN_energy_eV": 0.0, "is": "Ta on a site of Ru, with a site of Ru empty 2.6 Å from its own. Nearest to the guest are 11 Ru at 2.63 to 2.80 Å."}, "B": {"r2SCAN_energy_eV": 0.07, "is": "Ta on a site of Ru, with a site of Ru empty 2.7 Å from its own. Nearest to the guest are 11 Ru at 2.65 to 2.85 Å."}, "C": {"r2SCAN_energy_eV": 0.13, "is": "Ta on a site of Ru, with a site of Ru empty 3.8 Å from its own. Nearest to the guest are 12 Ru at 2.66 to 2.75 Å."}}, "hops": [{"hop": 1, "between": ["A", "C"], "largest_moves": "Ru by 2.7 Å", "r2SCAN_energies_along_it_eV": [0.0, 0.54, 1.85, 2.34, 2.09, 1.33, 0.61, 0.13], "is_the_highest": true}, {"hop": 2, "between": ["A", "A"], "largest_moves": "Ta by 2.4 Å", "r2SCAN_energies_along_it_eV": [0.0, 0.28, 0.95, 1.23, 0.94, 0.28, 0.0]}], "a_sequence_of_hops_that_repeats": [1, 1, 2], "at_the_highest_saddle": "Nearest to the guest are 12 Ru at 2.64 to 2.82 Å."}, "r2SCAN_as_relaxed_by_sites_in_the_supercell_eV": {"96": 2.34}, "structures": {"about": "The cells are the host's r²SCAN ones. The atoms are those within 4.5 Å of the guest, in Å from it, as r²SCAN relaxed them. The saddle needn't lie beside the lowest form.", "space_group": "P6_3/mmc (194)", "conventional_cell_ang": [[2.704, 0.0, 0.0], [-1.352, 2.342, 0.0], [0.0, 0.0, 4.261]], "supercell_ang": [[10.817, 0.0, 0.0], [-5.408, 9.368, 0.0], [0.0, 0.0, 12.784]], "lowest_form": ["Ta 0.00 0.00 0.00", "Ru -1.47 -0.75 2.05", "Ru -0.09 1.64 2.05", "Ru 1.30 -2.32 -0.13", "Ru 2.66 0.03 -0.13", "Ru 1.30 -0.75 -2.28", "Ru -1.42 -2.34 -0.11", "Ru 1.31 2.40 -0.11", "Ru -1.43 -0.74 -2.24", "Ru -0.07 1.60 -2.24", "Ru -2.80 0.05 -0.12", "Ru -1.44 2.40 -0.12", "Ru -0.07 -3.06 2.01", "Ru 2.61 1.59 2.01", "Ru -2.78 1.60 2.02", "Ru -0.07 -3.07 -2.24", "Ru 2.63 1.60 -2.24", "Ru -2.77 1.60 -2.25", "Ru -0.05 0.03 4.14", "Ru -0.07 0.04 -4.36"], "highest_saddle": ["Ta 0.00 0.00 0.00", "Ru -0.06 1.60 2.10", "Ru 2.66 0.00 -0.06", "Ru -0.04 1.58 -2.20", "Ru 1.33 -0.78 -2.23", "Ru -1.41 -0.78 -2.18", "Ru -1.59 -0.68 2.10", "Ru 1.34 2.38 -0.06", "Ru -1.36 -2.38 0.00", "Ru 1.35 -2.40 -0.16", "Ru -1.42 2.37 -0.07", "Ru -2.80 0.04 -0.07", "Ru 0.53 -1.82 2.08", "Ru 2.67 1.61 2.07", "Ru 2.66 1.56 -2.19", "Ru -0.04 -3.11 -2.20", "Ru -2.78 1.61 2.07", "Ru -2.74 1.57 -2.20", "Ru -0.02 -0.02 4.16", "Ru -0.04 0.00 -4.31"]}, "warnings_in_any_run_including_those_set_aside": {"cutoff_below_recommended": "The cutoff of 420 eV is below the recommended 500 eV.", "neb_end_point": "The last end point has a residual force of 0.207 eV/Å, so the barrier from this end point is underestimated."}, "run_times": ["a stretch of the search, which is many r²SCAN relaxations and elastic bands, in our DFT code, 3 runs (95 atoms): 1,650 to 6,166 s each on 16 vCPUs (AMD EPYC).", "r²SCAN single point, at the higher cutoff and on the finer mesh, in our DFT code, 5 runs (95 atoms): 405 to 524 s each on 16 vCPUs (AMD EPYC).", "r²SCAN relaxation and single point of a cell without the pair, in our DFT code, 3 runs (95 to 96 atoms): 349 to 513 s each on 16 vCPUs (AMD EPYC)."]}